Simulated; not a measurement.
{"formula": "MnAuGa", "space_group": "Immm", "property": "Bader charges", "method": {"name": "r²SCAN, with Bader's analysis of the density", "program": "our DFT code", "known_error": "In our tests on over 100 crystals, our DFT code's and VASP's mean charges of an element differed by 0.01 e in the median, and by about 0.3 e at most, in perchlorates, where our DFT code's match a calculation with all the electrons."}, "notes": ["A Bader charge is not an oxidation state: in a salt it's usually smaller, and in an alloy it also counts how the atoms share the space.", "Our own script averages the atoms' charges, and gives any maximum of the density on a bond between two like atoms of a non-metal or metalloid to those atoms.", "Electrons between the atoms, as in an electride, count as an atom's unless the density has a maximum there.", "The values leave out spin–orbit coupling.", "The remaining notes are on the crystal's structure and ground state.", "r²SCAN can give a metal moments that are too large, or that the real one lacks, and can choose the wrong order.", "r²SCAN's large moments on Mn made several metals' volumes over 5% too large in our tests."], "caution": "The crystal's structure or ground state is in some doubt; see the notes after the results.", "structure": {"cell": {"a": 4.407, "b": 5.726, "c": 7.738}, "sites": [["Mn", "4g", 0, 0.251, 0], ["Au", "4i", 0, 0, 0.3235], ["Ga", "4j", 0.5, 0, 0.1635]], "relaxed_in": "r²SCAN", "starting_structure": "a calculated one from the Alexandria database"}, "values": {"mean_charges_e": {"Mn": 0.84, "Au": -1.04, "Ga": 0.2}, "mean_basin_volumes_Å3": {"Mn": 12.3, "Au": 21.9, "Ga": 14.6}}, "ground_state": {"method": "r²SCAN", "program": "our DFT code", "energy_above_hull_meV_per_atom": 40, "magnetic_order": "antiferromagnetic"}, "notes_on_the_results": {"notes": ["The remaining notes are on the crystal's structure and ground state.", "In its magnetic order, a distortion strains the crystal by up to 0.4%, which is averaged out in the structure that is given."]}, "run_times": {"this_property": ["Our DFT code, r²SCAN single point with Bader charges (12 atoms, 504 k-points, spin-polarised): 28 s on 16 vCPUs (AMD EPYC)."]}}